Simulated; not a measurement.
{"formula": "AgCuSe4", "space_group": "P2/c", "property": "relaxed structure and formation energy", "method": {"name": "r²SCAN", "program": "dft", "known_error": "On compounds other than oxides and halides in our tests, it missed measured formation enthalpies by 0.06 eV per atom and volumes by 1.6% on average. Its competing phases and elements may have used any of our builds. Put on one zero, their energies agreed within 0.13 meV per atom in nine of ten, but about one magnetic run in fifty ended in another state."}, "notes": ["A learned potential took the relaxation's first steps, and DFT finished it. No distortion of lower symmetry was looked for, except any that an order of spins or orbitals brings, so the crystal may be unstable against one.", "The hull is built from a list of measured and predicted phases of these elements, in the same method. Most of those were relaxed by a learned potential and then loosely by DFT, which in a few left the potential's cell as it was.", "In our tests the cohesive energies of 22 transition metals missed by 0.4 eV per atom on average, and a compound carries its elements' errors in proportion.", "A label such as Se1 counts that element's sites, in the structure's order.", "The formation energy is relative to fcc Ag, fcc Cu and trigonal Se.", "r²SCAN puts Cu's and Ag's filled d levels too high, so such a compound's gap is typically 0.6 to 1.1 eV too narrow, and can close."], "caution": "Some of these results are doubtful; see the notes after them.", "structure": {"cell": {"a": 8.184, "b": 4.249, "c": 9.108, "beta": 121.82}, "sites": [["Ag", "2e", 0, -0.0021, 0.25], ["Cu", "2b", 0.5, 0.5, 0], ["Se", "4g", 0.2259, 0.4549, 0.717], ["Se", "4g", 0.3081, 0.1449, 0.5458]], "relaxed_in": "r²SCAN", "before_relaxation": {"source": "a calculated one from the Alexandria database", "space_group": "P2/c", "cell": {"a": 8.257, "b": 4.268, "c": 9.163, "beta": 121.59}, "sites": [["Ag", "2e", 0, 0.0035, 0.25], ["Cu", "2b", 0.5, 0.5, 0], ["Se", "4g", 0.2252, 0.4556, 0.7189], ["Se", "4g", 0.3079, 0.1412, 0.5464]]}}, "values": {"formation_energy_eV_per_atom": -0.088, "energy_above_hull_meV_per_atom": 24, "cohesive_energy_eV_per_atom": 2.9, "band_gap_eV": 0.0, "states_at_fermi_level_per_eV_per_atom": 0.1, "unenhanced_sommerfeld_coefficient_mJ_per_K2_per_mol_of_atoms": 0.23, "density_g_per_cm3": 6.01, "volume_Å3_per_atom": 22.43, "magnetic_order": "none", "dimensions_of_bonding": 3, "is_polar": false, "nearest_neighbours_Å": {"Cu–Se": 2.37, "Ag–Se": 2.62}, "neighbours": {"Ag": "6 Se (2 at 2.62, 2 at 2.79 and 2 at 3.08 Å) [AgSe₆ octahedron, uneven bonds, angles 68 to 113°]", "Cu": "6 Se (4 at 2.37 and 2 at 3.29 Å) [CuSe₄ square, angles 85 to 95°; 2 more Se at 3.69 Å]", "Se1": "1 Cu at 2.37 Å, 1 Se at 2.39 Å (Cu–Se–Se 109°) and 2 Ag at 2.79 and 3.08 Å", "Se2": "2 Cu at 2.37 and 3.29 Å, 1 Se at 2.39 Å and 1 Ag at 2.62 Å"}, "lowest_mixture_of_other_formulas": [{"formula": "AgSe2", "space_group": "Pnnm", "share_of_atoms": 0.5, "formation_energy_eV_per_atom": -0.088, "structure_is_by_analogy": true}, {"formula": "CuSe", "space_group": "P-3m1", "share_of_atoms": 0.333, "formation_energy_eV_per_atom": -0.203, "structure_is_from": "our own calculations"}, {"formula": "Se", "share_of_atoms": 0.167}], "energy_above_that_mixture_meV_per_atom": 24}, "notes_on_the_results": {"notes": ["The states at the Fermi level are averaged over about 0.1 eV. Its bands overlap so little that this average may be what gives it most of them, so they and the Sommerfeld coefficient are only rough.", "Through its 6 Se, Ag shares edges with 2 Ag and 4 Cu. Through its 6 Se, Cu shares edges with 4 Ag and 2 Cu.", "Learned potentials relaxed some other structures of this formula and put them higher, and DFT didn't calculate them, so one may still be lower. The nearest is in space group P2_1/m, and is estimated to lie about 25 meV per atom higher.", "The relaxed crystal is itself among the listed phases, one from Alexandria.", "No lower state came from starting with parallel spins.", "It has no gap, as the valence and conduction bands overlap, by at least 0.18 eV."]}, "run_times": {"relaxation_and_ground_state": ["The learned potential PET-MAD, first guess at the structure, which DFT may not use (12 atoms): 15 s on 4 vCPUs (AMD EPYC).", "r²SCAN single point, 2 runs (12 atoms): 18 s (36 k-points, spin-polarised) and 18 s (120 k-points, light settings) on 4 vCPUs (AMD EPYC).", "r²SCAN single point, 3 runs (12 atoms): from 11 s (120 k-points, spin-polarised, light settings) to 17 s (336 k-points) on 16 vCPUs (AMD EPYC), summing to 42 s.", "r²SCAN relaxation, 2 runs (12 atoms): 17 s (64 k-points, 7 steps) and 18 s (144 k-points, 5 steps) on 16 vCPUs (AMD EPYC).", "r²SCAN single point with band energies, 3 runs (12 atoms, 168 k-points): from 11 s (bands at 32 k-points) to 23 s (bands at 226 k-points) on 16 vCPUs (AMD EPYC), summing to 46 s.", "Together these used 36 vCPU-minutes."]}}